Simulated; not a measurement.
{"formula": "CeB4", "space_group": "P4/mbm", "property": "Bader charges", "method": {"name": "r²SCAN, with Bader's analysis of the density", "program": "our DFT code", "known_error": "In our tests on over 100 crystals, our DFT code's and VASP's mean charges of an element differed by 0.01 e in the median, and by about 0.3 e at most, in perchlorates, where our DFT code's match a calculation with all the electrons."}, "notes": ["Sites are numbered by element in the order of the structure's list, and are given only where an element's atoms differ by 0.05 e or more.", "A Bader charge is not an oxidation state: in a salt it's usually smaller, and in an alloy it also counts how the atoms share the space.", "Our own script averages the atoms' charges, and gives any maximum of the density on a bond between two like atoms of a non-metal or metalloid to those atoms.", "Electrons between the atoms, as in an electride, count as an atom's unless the density has a maximum there.", "The remaining notes are on the crystal's structure and ground state.", "r²SCAN leaves the 4f electron of trivalent Ce at the Fermi level, which can make an insulator a metal. A partly filled 4f shell has several states in r²SCAN, and a calculation can end in one that is up to 0.1 eV per atom above the lowest."], "caution": "The crystal's structure or ground state is in some doubt; see the notes after the results.", "values": {"mean_charges_e": {"Ce": 1.61, "B": -0.4}, "charges_of_unlike_sites_e": {"B1": -0.41, "B2": -0.3, "B3": -0.45}, "mean_basin_volumes_Å3": {"Ce": 17.8, "B": 8.7}}, "structure": {"cell": {"a": 7.178, "c": 4.076}, "sites": [["Ce", "4g", 0.1866, 0.6866, 0], ["B", "4e", 0, 0, 0.2021], ["B", "4h", 0.4116, 0.9116, 0.5], ["B", "8j", 0.0386, 0.1756, 0.5]], "relaxed_in": "r²SCAN", "starting_structure": "a measured one from the Crystallography Open Database"}, "ground_state": {"method": "r²SCAN", "program": "our DFT code", "energy_above_hull_meV_per_atom": 0, "magnetic_order": "ferromagnetic", "kind_of_order_is_decided_in_this_method": false}, "notes_on_the_results": {"notes": ["The remaining notes are on the crystal's structure and ground state.", "The magnetic order is undecided, since the lowest states are too close to rank with confidence. DFT often gives a metal weak moments that the real one lacks, so this one's may not be real."]}, "run_times": {"this_property": ["Our DFT code, r²SCAN single point with Bader charges (20 atoms, 400 k-points, spin-polarised): 45 s on 16 vCPUs (AMD EPYC)."]}}